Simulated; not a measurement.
{"formula": "FrHS2O7", "space_group": "P-1", "property": "electric field gradients and quadrupole couplings", "method": {"name": "r²SCAN", "program": "dft", "known_error": "In our tests on 74 crystals, 83 quadrupole couplings of various elements lay typically 10% from the measured ones, and within 25% four times in five, though small ones can be far off."}, "notes": ["The gradients are for atoms at rest. Vzz is the tensor's principal value of largest size. A coupling is the size of eQVzz/h, for the isotope's tabulated quadrupole moment Q (Stone, IAEA, INDC(NDS)-0833, 2021). A site's number counts its element's sites in the structure's order.", "We haven't compared a gradient at Fr with measurement, so the known error doesn't cover it.", "Our tests had no ²H. Where water or a CH₃, NH₃ or NH₄ group turns, a measured coupling is an average, and can be far smaller.", "The values leave out spin–orbit coupling.", "The remaining notes are on the crystal's structure and ground state.", "Nearly all the compounds of Fr from which the hull is built are copies of like elements' compounds, so a missing competing phase is likelier than usual.", "The gap in r²SCAN is typically 20 to 30% too narrow, by our tests."], "caution": "Some of these results are doubtful; see the notes after them.", "values": {"sites": {"Fr": {"Vzz_1e21_V_per_m2": -7.73, "asymmetry": 0.86}, "H": {"Vzz_1e21_V_per_m2": 2.34, "asymmetry": 0.15, "isotope": "2H", "quadrupole_coupling_size_MHz": 0.162, "highest_NQR_line_MHz": 0.127}, "S1": {"Vzz_1e21_V_per_m2": -7.38, "asymmetry": 0.7, "isotope": "33S", "quadrupole_coupling_size_MHz": 12.4, "highest_NQR_line_MHz": 6.68}, "S2": {"Vzz_1e21_V_per_m2": 8.97, "asymmetry": 0.16, "isotope": "33S", "quadrupole_coupling_size_MHz": 15.1, "highest_NQR_line_MHz": 7.56}, "O1": {"Vzz_1e21_V_per_m2": 15.1, "asymmetry": 0.66, "Vzz_axis": "at 48° to the line to its nearest atom, an H", "isotope": "17O", "quadrupole_coupling_size_MHz": 9.36, "highest_NQR_line_MHz": 2.62}, "O2": {"Vzz_1e21_V_per_m2": 12.2, "asymmetry": 0.05, "Vzz_axis": "towards a neighbouring S", "isotope": "17O", "quadrupole_coupling_size_MHz": 7.54, "highest_NQR_line_MHz": 2.26}, "O3": {"Vzz_1e21_V_per_m2": 12.2, "asymmetry": 0.05, "Vzz_axis": "towards a neighbouring S", "isotope": "17O", "quadrupole_coupling_size_MHz": 7.56, "highest_NQR_line_MHz": 2.27}, "O4": {"Vzz_1e21_V_per_m2": 12.5, "asymmetry": 0.3, "Vzz_axis": "towards a neighbouring S", "isotope": "17O", "quadrupole_coupling_size_MHz": 7.73, "highest_NQR_line_MHz": 2.28}, "O5": {"Vzz_1e21_V_per_m2": 13.2, "asymmetry": 0.35, "Vzz_axis": "towards a neighbouring S", "isotope": "17O", "quadrupole_coupling_size_MHz": 8.19, "highest_NQR_line_MHz": 2.4}, "O6": {"Vzz_1e21_V_per_m2": 12.6, "asymmetry": 0.26, "Vzz_axis": "towards a neighbouring S", "isotope": "17O", "quadrupole_coupling_size_MHz": 7.81, "highest_NQR_line_MHz": 2.31}, "O7": {"Vzz_1e21_V_per_m2": 16.8, "asymmetry": 0.76, "Vzz_axis": "at 25° to its shortest bond (to S)", "isotope": "17O", "quadrupole_coupling_size_MHz": 10.4, "highest_NQR_line_MHz": 2.85}}}, "structure": {"cell": {"a": 5.446, "b": 8.146, "c": 9.01, "alpha": 94.27, "beta": 104.17, "gamma": 105.6}, "sites": [["Fr", "2i", 0.2091, 0.3155, 0.145], ["H", "2i", 0.1913, 0.8939, 0.3396], ["S", "2i", 0.1388, 0.2961, 0.6227], ["S", "2i", 0.4799, 0.1379, 0.8241], ["O", "2i", 0.1077, 0.8621, 0.4267], ["O", "2i", 0.1444, 0.396, 0.7621], ["O", "2i", 0.1665, 0.3751, 0.4899], ["O", "2i", 0.2411, 0.0326, 0.8507], ["O", "2i", 0.3535, 0.9564, 0.2241], ["O", "2i", 0.3766, 0.7105, 0.0624], ["O", "2i", 0.3826, 0.2164, 0.6583]], "relaxed_in": "r²SCAN", "starting_structure": "a guess, made by putting other elements into another crystal's structure, with its cell estimated from like compounds, by learned potentials and a fit to DFT's volumes"}, "ground_state": {"method": "r²SCAN", "program": "dft", "energy_above_hull_meV_per_atom": 0, "magnetic_order": "none"}, "notes_on_the_results": {"notes": ["By Löwdin's projections, O1's p orbital along the axis of Vzz holds 1.38 electrons, and the two across it 1.79 each on average; O5's p orbital along the axis of Vzz holds 1.44 electrons, and the two across it 1.77 each on average; O7's p orbital along the axis of Vzz holds 1.37 electrons, and the two across it 1.78 each on average. These counts move charge from anions to cations, so they compare only between sites with like neighbours, and to about 0.03 electron. In our tests such counts followed large changes of a gradient, but not always those of about 10%.", "Where the asymmetry is near 1, Vzz's sign and axis say little."]}, "run_times": {"this_property": ["r²SCAN single point with electric field gradients (22 atoms, 112 k-points): 31 s on 16 vCPUs (Intel Xeon).", "r²SCAN single point (22 atoms, 112 k-points): 38 s on 16 vCPUs (Intel Xeon).", "Together these used 18 vCPU-minutes."]}}